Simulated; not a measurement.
{"formula": "C8H7N3O4", "space_group": "P-1", "property": "relaxed structure and formation energy", "method": {"name": "r²SCAN+rVV10", "program": "dft", "known_error": "On molecular and organic crystals with hydrogen in our tests, none with a Hubbard U, it put 14 formation energies 0.1 eV per atom below their measured enthalpies, and made volumes 5% too small, on average. Its competing phases and elements may have used any of our builds. Put on one zero, their energies agreed within 0.13 meV per atom in nine of ten, but about one magnetic run in fifty ended in another state."}, "notes": ["A learned potential took the relaxation's first steps, and DFT finished it. No distortion of lower symmetry was looked for, except any that an order of spins or orbitals brings, so the crystal may be unstable against one.", "The hull is built from a list of measured and predicted phases of these elements, in the same method. Most of those were relaxed by a learned potential and then loosely by DFT, which in a few left the potential's cell as it was.", "The formation energy leaves out zero-point energy, which matters with so much hydrogen, and in our tests those of compounds rich in N–H bonds lay 0.06 to 0.19 eV per atom below their measured enthalpies.", "The cohesive energy is relative to free atoms, and not to free molecules.", "An organic compound can lie far above the hull and still keep, since its bonds change only over high barriers.", "The groups are judged by their atoms' distances, and leave out bonds to metals.", "A label such as C1 counts that element's sites, in the structure's order.", "The formation energy is relative to graphite, H₂ molecules, O₂ molecules and N₂ molecules.", "Our list of phases has no other structure of this formula, so none was compared.", "In a crystal of molecules, the gap in r²SCAN+rVV10 was typically 35 to 45% narrower than by G₀W₀ in our tests."], "values": {"formation_energy_eV_per_atom": -0.34, "energy_above_hull_meV_per_atom": 257, "cohesive_energy_eV_per_atom": 5.06, "band_gap_eV": 2.18, "gap_is_direct": false, "least_direct_gap_eV": 2.25, "density_g_per_cm3": 1.71, "volume_Å3_per_atom": 9.24, "magnetic_order": "none", "covalent_groups_of_non_metals_per_formula_unit": {"C4H6N3": 1, "C4HO4": 1}, "dimensions_of_bonding": 0, "is_polar": false, "nearest_neighbours_Å": {"H–O": 1.02, "H–N": 1.03, "C–H": 1.08, "C–O": 1.22, "C–N": 1.32}, "neighbours": {"C1": "3 N (1 at 1.32, 1 at 1.34 and 1 at 1.36 Å)", "C2, C3, C5 and C6": "1 O at 1.22 to 1.30 Å and 2 C at 1.42 to 1.52 Å", "C4 and C7": "1 H at 1.08 Å, 1 N at 1.33 to 1.35 Å and 1 C at 1.37 to 1.40 Å (N–C–C 120 to 124°)", "C8": "1 H at 1.08 Å and 2 C at 1.37 and 1.40 Å (C–C–C 117°)", "H1": "1 N at 1.04 Å, facing 1 O at 1.77 Å (N–H···O 162°)", "H2": "1 N at 1.03 Å, facing 1 N at 1.97 Å (N–H···N 178°)", "H3": "1 O at 1.02 Å, facing 1 O at 1.50 Å (O–H···O 163°)", "H4, H6 and H7": "1 C at 1.08 Å", "H5": "1 N at 1.03 Å, facing 1 O at 1.72 Å (N–H···O 172°)", "O1, O3 and O4": "1 C at 1.22 to 1.26 Å", "O2": "1 H at 1.02 Å and 1 C at 1.30 Å", "N1": "1 H at 1.04 Å and 2 C at 1.35 and 1.36 Å (C–N–C 121°)", "N2": "2 H at 1.03 Å (120° apart) and 1 C at 1.32 Å", "N3": "2 C at 1.33 and 1.34 Å (118° apart)"}, "lowest_mixture_of_other_formulas": [{"formula": "NH4HCO3", "space_group": "Pccn", "share_of_atoms": 0.568, "formation_energy_eV_per_atom": -0.965, "structure_is_from": "the Materials Project"}, {"formula": "C", "share_of_atoms": 0.301}, {"formula": "N2", "space_group": "P4_2/mnm", "share_of_atoms": 0.068, "formation_energy_eV_per_atom": -0.047, "structure_is_from": "the Materials Project"}, {"formula": "NH4CH2O2N", "space_group": "Ibam", "share_of_atoms": 0.062, "formation_energy_eV_per_atom": -0.731, "structure_is_from": "the Materials Project"}], "energy_above_that_mixture_meV_per_atom": 257}, "measured": ["Measured at an unlisted temperature: a = 5.353 Å, b = 8.279 Å, c = 10.184 Å, α = 87.73°, β = 80.28° and γ = 75.95° (Bertolasi et al., Acta Crystallographica B, 2001; COD 2103718). The relaxed volume is 5.8% smaller. In the measured cell, the relaxed fractional coordinates put every atom but H within 0.05 Å of its measured place, and every H within 0.18 Å. A measured place of H is often rough, above all where it was found with X-rays, which hardly see H and put it too near the atom that it is bonded to.", "Measured: volume 9.81 Å³/atom (296 K, diffraction)."], "structure": {"cell": {"a": 5.258, "b": 8.013, "c": 9.974, "alpha": 90.3, "beta": 81.85, "gamma": 77.85}, "sites": [["C", "2i", 0.0085, 0.1552, 0.3231], ["C", "2i", 0.0503, 0.6542, 0.3059], ["C", "2i", 0.173, 0.7076, 0.1775], ["C", "2i", 0.2272, 0.237, 0.1187], ["C", "2i", 0.2749, 0.5265, 0.3222], ["C", "2i", 0.4175, 0.5738, 0.1946], ["C", "2i", 0.4348, 0.0213, 0.25], ["C", "2i", 0.4518, 0.123, 0.1372], ["H", "2i", 0.1557, 0.6583, 0.8066], ["H", "2i", 0.2059, 0.8954, 0.5024], ["H", "2i", 0.2121, 0.3554, 0.5381], ["H", "2i", 0.2123, 0.3203, 0.0335], ["H", "2i", 0.3682, 0.7283, 0.5962], ["H", "2i", 0.3698, 0.8888, 0.9345], ["H", "2i", 0.3984, 0.0774, 0.7329], ["O", "2i", 0.1018, 0.8143, 0.0957], ["O", "2i", 0.1817, 0.2912, 0.6252], ["O", "2i", 0.3347, 0.4135, 0.4064], ["O", "2i", 0.3592, 0.4787, 0.8668], ["N", "2i", 0.0087, 0.2504, 0.2101], ["N", "2i", 0.2038, 0.8192, 0.5848], ["N", "2i", 0.2215, 0.0361, 0.3414]], "relaxed_in": "r²SCAN+rVV10", "before_relaxation": {"source": "a measured one from the Crystallography Open Database", "space_group": "P-1", "cell": {"a": 5.353, "b": 8.279, "c": 10.184, "alpha": 87.73, "beta": 80.28, "gamma": 75.95}, "sites": [["C", "2i", 0.0099, 0.1566, 0.321], ["C", "2i", 0.0535, 0.6507, 0.3062], ["C", "2i", 0.1741, 0.7056, 0.1802], ["C", "2i", 0.2329, 0.2345, 0.1189], ["C", "2i", 0.2742, 0.524, 0.3226], ["C", "2i", 0.4165, 0.572, 0.1967], ["C", "2i", 0.4319, 0.0207, 0.251], ["C", "2i", 0.4511, 0.1199, 0.1379], ["H", "2i", 0.132, 0.664, 0.802], ["H", "2i", 0.202, 0.889, 0.517], ["H", "2i", 0.209, 0.354, 0.547], ["H", "2i", 0.212, 0.312, 0.041], ["H", "2i", 0.355, 0.74, 0.592], ["H", "2i", 0.4, 0.888, 0.925], ["H", "2i", 0.408, 0.073, 0.734], ["O", "2i", 0.1066, 0.8121, 0.0985], ["O", "2i", 0.18, 0.2939, 0.6264], ["O", "2i", 0.3332, 0.4104, 0.4059], ["O", "2i", 0.3624, 0.4793, 0.8644], ["N", "2i", 0.0142, 0.2508, 0.2096], ["N", "2i", 0.2023, 0.8191, 0.589], ["N", "2i", 0.2202, 0.0367, 0.3412]]}}, "notes_on_the_results": {"notes": ["Its volume ends 6% smaller than in the measured structure from which it began. The calculation leaves out thermal and zero-point expansion.", "The strongest bonds, judged by their lengths, form separate C₄H₆N₃ and C₄HO₄ groups, and the shortest contact between those is H–O at 1.50 Å. That joins two of one kind of part, and not parts of different kinds. Between atoms other than H it is O–O at 2.49 Å.", "No moments survive from a start with parallel spins.", "The band gap is indirect, from the zone-boundary point k = (0, 0, 0.5) to the zone-boundary point k = (0.5, 0.5, 0). The least direct gap lies at a point near k = (0.52, 0.28, 0.47). Here k is in the reciprocal axes of the conventional cell."]}, "run_times": {"relaxation_and_ground_state": ["The learned potential PET-MAD, first guess at the structure, which DFT may not use (44 atoms): 20 s on 4 vCPUs (Intel Xeon).", "r²SCAN+rVV10 single point (44 atoms, 24 k-points, spin-polarised): 11 s on 16 vCPUs (AMD EPYC).", "r²SCAN+rVV10 relaxation, 3 runs (44 atoms): from 9 s (24 k-points, 2 steps) to 41 s (24 k-points, 14 steps) on 16 vCPUs, summing to 76 s.", "r²SCAN+rVV10 single point with band energies, 3 runs (44 atoms, 24 k-points): from 9 s (bands at 15 k-points) to 16 s (bands at 68 k-points) on 16 vCPUs, summing to 41 s.", "Together these used 35 vCPU-minutes."]}}